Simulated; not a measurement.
{"formula": "La4Pd3Zn", "space_group": "Pmm2", "property": "Bader charges", "method": {"name": "r²SCAN, with Bader's analysis of the density", "program": "our DFT code", "known_error": "In our tests on over 100 crystals, our DFT code's and VASP's mean charges of an element differed by 0.01 e in the median, and by about 0.3 e at most, in perchlorates, where our DFT code's match a calculation with all the electrons."}, "notes": ["Sites are numbered by element in the order of the structure's list, and are given only where an element's atoms differ by 0.05 e or more.", "A Bader charge is not an oxidation state: in a salt it's usually smaller, and in an alloy it also counts how the atoms share the space.", "Our own script averages the atoms' charges, and gives any maximum of the density on a bond between two like atoms of a non-metal or metalloid to those atoms.", "Electrons between the atoms, as in an electride, count as an atom's unless the density has a maximum there."], "structure": {"cell": {"a": 3.989, "b": 4.671, "c": 11.234}, "sites": [["La", "1a", 0, 0, 0], ["La", "1b", 0, 0.5, 0.281], ["La", "1c", 0.5, 0, 0.5065], ["La", "1d", 0.5, 0.5, 0.7677], ["Pd", "1a", 0, 0, 0.7224], ["Pd", "1b", 0, 0.5, 0.5507], ["Pd", "1c", 0.5, 0, 0.2106], ["Zn", "1d", 0.5, 0.5, 0.0661]], "relaxed_in": "r²SCAN", "starting_structure": "a calculated one from the Alexandria database"}, "values": {"mean_charges_e": {"La": 1.32, "Pd": -1.44, "Zn": -0.97}, "charges_of_unlike_sites_e": {"La1": 1.26, "La2": 1.31, "La3": 1.36, "La4": 1.35, "Pd1": -1.4, "Pd2": -1.41, "Pd3": -1.5}, "mean_basin_volumes_Å3": {"La": 24.7, "Pd": 28.4, "Zn": 25.4}}, "ground_state": {"method": "r²SCAN", "program": "our DFT code", "energy_above_hull_meV_per_atom": 15, "magnetic_order": "none"}, "run_times": {"this_property": ["Our DFT code, r²SCAN single point with Bader charges (8 atoms, 432 k-points): 68 s on 4 vCPUs (AMD EPYC)."]}}